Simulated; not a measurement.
{"formula": "Zn2P2Se6", "space_group": "R-3", "property": "surface energy and band edges", "of": {"face": "(1 0 -1 1)", "termination": "Se, with Zn at 0.46 Å beneath it as cut"}, "method": {"name": "r²SCAN+rVV10 on a slab, with HSE06 for the band edges that are marked so", "program": "dft", "known_error": "In our tests on ten faces, ionisation energies were on average 0.4 eV off in HSE06 and 0.8 in r²SCAN, and up to 1.1 and 1.7 too low (MgO), and seven faces' affinities 0.3 and 0.4 eV off on average, and up to 0.9 and 1.2; the surface energy is untested."}, "notes": ["Layers, chains or molecules can stay where the learned potential left them, with forces under the limit, so the outer atoms' moves are unsure.", "The cut breaks 9.2 Zn–Se (2.67 Å) bonds per nm², for the two new faces together.", "The slab is bare and stoichiometric. A learned potential (PET-OMat) chose its cut and starting positions, from which r²SCAN+rVV10 relaxed it, with its middle held. A reconstruction may have been missed.", "The remaining notes are on the crystal's structure and ground state.", "The gap in r²SCAN+rVV10 is typically 20 to 30% too narrow, by our tests."], "structure": {"cell": {"a": 6.277, "c": 20.019}, "sites": [["Zn", "6c", 0, 0, 0.1675], ["P", "6c", 0, 0, 0.4445], ["Se", "18f", 0.0035, 0.3313, 0.917]], "relaxed_in": "r²SCAN+rVV10", "starting_structure": "a calculated one from the Open Quantum Materials Database", "slab": {"atoms": 40, "thickness_A": 21.0, "surface_cell": {"a": 6.28, "b": 7.59, "gamma": 114.4}}}, "values": {"surface_energy_J_per_m2": 0.32, "ionisation_energy_eV": 5.69, "electron_affinity_eV": 4.02, "ionisation_energy_hse06_eV": 6.01, "electron_affinity_hse06_eV": 3.79, "gap_at_face_eV": 1.67, "tensile_surface_stress_averaged_over_directions_N_per_m": 0.4, "outer_atoms_move_out_from_slab_middle_A": {"Se": 0.07}}, "ground_state": {"method": "r²SCAN+rVV10", "program": "dft", "energy_above_hull_meV_per_atom": 0, "magnetic_order": "none"}, "notes_on_the_results": {"notes": ["The remaining notes are on the crystal's structure and ground state.", "An estimate puts this formula's other structure higher. It rests on a stored DFT result in the DFT code's r²SCAN, shifted by a fit to the scale of the DFT code's r²SCAN+rVV10. Only the shift depends on a structure that a learned potential relaxed."]}, "run_times": {"this_property": ["The learned potential PET-OMat, first guess at the structure, which DFT may not use (10 atoms): 11 s on 4 vCPUs (AMD EPYC).", "The learned potential PET-OMat, screening and relaxations of candidate slabs, 3 runs (at most 128 atoms): from 59 s (1 face) to 8.1 min (14 faces) on 16 vCPUs, summing to 10 min.", "r²SCAN+rVV10 relaxation in a fixed cell, 6 runs (cell with vacuum): from 9 s (30 atoms, 9 k-points, 2 steps) to 32 s (50 atoms, 6 k-points, 5 steps) on 16 vCPUs (AMD EPYC), summing to 1.9 min.", "r²SCAN+rVV10 single point, 6 runs: from 8 s (20 atoms, 4 k-points, cell with vacuum) to 22 s (30 atoms, 4 k-points, cell with vacuum) on 4 vCPUs (AMD EPYC), summing to 88 s.", "r²SCAN+rVV10 single point, 6 runs (cell with vacuum): from 8 s (30 atoms, 4 k-points) to 26 s (50 atoms, 12 k-points) on 16 vCPUs (AMD EPYC), summing to 98 s.", "r²SCAN+rVV10 single point with band energies, 3 runs (cell with vacuum): from 11 s (30 atoms, 16 k-points, bands at 8 k-points) to 71 s (50 atoms, 12 k-points, bands at 17 k-points) on 16 vCPUs (AMD EPYC), summing to 1.9 min.", "r²SCAN+rVV10 single point with band energies, 2 runs (10 atoms, bands at 1 k-point): 7 s (50 k-points) and 7 s (36 k-points) on 4 vCPUs (AMD EPYC).", "HSE06 single point with band energies (10 atoms, 50 k-points, bands at 5 k-points): 24 s on 16 vCPUs (AMD EPYC).", "HSE06 single point, 3 runs (4 k-points, cell with vacuum): from 16 s (20 atoms) to 55 s (30 atoms) on 16 vCPUs, summing to 2.0 min.", "Together these used 4.9 vCPU-hours.", "These runs were for 3 cuts of its faces together."]}}